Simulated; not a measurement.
{"formula": "Y2TeO6", "space_group": "P2_1/c", "property": "refractive index and optical absorption", "method": {"name": "r²SCAN by independent particles, moved to HSE06's gap, without excitons, local fields, phonons or spin–orbit coupling", "program": "dft", "known_error": "In our tests on 54 crystals with direct gaps over 1.2 eV, it missed the refractive index measured below the gap by 3% on average, while Abbe numbers were about a quarter too high, and absorption near the edge was often only half the measured."}, "notes": ["If p, d or f levels of Te form a band edge, spin–orbit coupling mixes them, which can brighten a weak or forbidden transition, though not one that parity forbids, and can shrink the spread between polarisations.", "The remaining notes are on the crystal's structure and ground state.", "The gap in r²SCAN is typically 20 to 30% too narrow, by our tests."], "values": {"refractive_index_at_long_wavelengths": 1.85, "electronic_permittivity": 3.41, "refractive_index_at_589_nm": 1.87, "refractive_index_at_589_nm_by_polarisation": {"at 11° from c": 1.84, "along b": 1.88, "at 19° from a": 1.89}, "birefringence_at_long_wavelengths": 0.049, "birefringence_at_589_nm": 0.051, "abbe_number": 50, "onset_of_direct_absorption_at_1_per_μm_eV": 5.86, "onset_above_band_gap_eV": 0.39, "onset_of_direct_absorption_at_10_per_μm_eV": 6.34, "direct_absorption_at_589_nm_per_μm": 0, "efficiency_of_an_ideal_solar_cell_0.5_μm_thick_by_direct_absorption_percent": 0.0}, "structure": {"cell": {"a": 5.454, "b": 5.719, "c": 9.255, "beta": 119.73}, "sites": [["Y", "4e", 0.3061, 0.0703, 0.7651], ["Te", "2a", 0, 0, 0], ["O", "4e", 0.0414, 0.1002, 0.2071], ["O", "4e", 0.2566, 0.7402, 0.1083], ["O", "4e", 0.3293, 0.1784, 0.0471]], "relaxed_in": "r²SCAN", "starting_structure": "a calculated one from the Alexandria database"}, "ground_state": {"method": "r²SCAN", "program": "dft", "energy_above_hull_meV_per_atom": 67, "magnetic_order": "none"}, "notes_on_the_results": {"notes": ["Every transition is moved up by 1.13 eV, which makes the least direct gap 5.47 eV, as in HSE06. That is also its band gap, to within 0.02 eV.", "The transition across r²SCAN's least direct gap, at Γ, is forbidden or nearly so: its Kane energy 2|p|²/m is under 0.01 eV. The first transition at that point whose mean Kane energy is 1 eV or more lies 0.68 eV higher.", "Direct absorption that is under 1 per μm, but can still matter in a thick piece, begins at the least direct gap of 5.47 eV.", "Some polarisation reaches 1 per μm at 5.72 eV, and at 6.16 eV all of them do, a spread of 0.44 eV. The first polarisation lies at 11° from c and the last at 11° from a, 83° apart.", "Up to 12 eV, the mean ε₂, smoothed by 0.1 eV, has a peak of 6.8 at 10.9 eV.", "The onsets share the error of HSE06's gap. In our tests on crystals other than halides to which it gave 4 to 6 eV, HSE06 missed 14 measured band gaps by 0.4 eV on average, nearly always too narrow, and 28 edges of absorption by as much, either way.", "The remaining notes are on the crystal's structure and ground state.", "The crystal lies 67 meV per atom above another structure of this formula, a measured one (COD 2213598) in space group P2_12_12_1."]}, "run_times": {"this_property": ["HSE06 single point with band energies (18 atoms, 24 k-points, bands at 7 k-points): 15 s on 16 vCPUs (AMD EPYC).", "r²SCAN single point with independent-particle optics (18 atoms, 75 k-points, 149 bands, k·p interpolation between the k-points): 56 s on 4 vCPUs (AMD EPYC).", "r²SCAN single point with independent-particle optics (18 atoms, 75 k-points, 1 k-point for the optics, 52 empty bands): 17 s on 4 vCPUs (AMD EPYC).", "Together these used 8.9 vCPU-minutes."]}}